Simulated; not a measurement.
{"formula": "TiIrPdAl", "space_group": "I-4m2", "property": "optical response and colour of a metal", "method": {"name": "r²SCAN", "program": "dft", "known_error": "In our tests on 21 metals, its reflectance near 633 nm missed the measured one by 4 percentage points in the median, but by 19 to 28 in copper, TiN and AuAl₂, and in an earlier test by 38 in VN."}, "notes": ["The spectrum is that of independent particles, without local fields or spin–orbit coupling. The free electrons' damping isn't calculated, but taken as 0.1 eV. The transitions between bands are smeared by 0.1 eV, and their lifetimes, which would smooth peaks and dips, are left out.", "A reflectance is a flat surface's at normal incidence, and the colour is that of its mirror reflection in daylight. They and ε are means over polarisations. The film is free-standing and has that mean ε, and the sunlight is AM1.5G. The sphere is far smaller than the wavelength, and a value for a range is a mean over photon energy. The dip is the lowest clear local minimum from 390 to 750 nm, and its place is only rough.", "The lowest plasmon is taken as the first energy at which ε₁ rises through zero with an ε₂ under 2, or under 5 if that zero is sharp. The strongest peak of energy loss can lie far higher. Over 8 eV ε₁ often grazes zero, so the plasmon can be many eV wide, and another zero could have counted. Its energy hasn't been tested against measurement."], "structure": {"cell": {"a": 4.042, "c": 7.1}, "sites": [["Ti", "2a", 0, 0, 0], ["Ir", "2c", 0, 0.5, 0.25], ["Pd", "2d", 0, 0.5, 0.75], ["Al", "2b", 0, 0, 0.5]], "relaxed_in": "r²SCAN", "starting_structure": "a calculated one from the Alexandria database"}, "values": {"unscreened_plasma_energy_of_free_electrons_eV": 2.27, "least_unscreened_plasma_energy_over_polarisations_eV": 1.92, "polarisation_of_plasmon_and_onset": "along c", "lowest_plasmon_eV": 13.43, "interband_onset_eV": null, "reflectance_percent": {"450 nm": 52, "550 nm": 50, "633 nm": 50, "650 nm": 51}, "permittivity_at_633_nm": {"ε1": 8.8, "ε2": 22}, "dip_in_reflectance": {"wavelength_nm": 520, "reflectance_percent": 50}, "interband_ε2": {"0.5 eV": 29, "0.75 eV": 28, "1 eV": 26, "1.25 eV": 31, "1.5 eV": 33, "2 eV": 22, "3 eV": 22, "5 eV": 10}, "colour_CIELAB": {"L*": 76, "a*": 1, "b*": -2, "C*": 2}, "sunlight_absorbed_by_an_opaque_piece_percent": 46, "daylight_through_a_10_nm_film_percent": 20, "width_of_hyperbolic_range_eV": 0.0, "absorption_of_a_small_sphere_in_water_um2_per_um3": {"400 to 700 nm": 9.6, "700 to 1350 nm": 3.4}, "mean_interband_ε2_from_800_to_2500_nm": 30}, "ground_state": {"method": "r²SCAN", "program": "dft", "energy_above_hull_meV_per_atom": 27, "magnetic_order": "none"}, "notes_on_the_results": {"notes": ["The free electrons' plasma energy is 2.27 eV (1.9 across c and 2.8 along c). The plasmon is given for light polarised along c, where the crystal conducts best. That polarisation's ε₁ first rises through zero at 0.42 eV, but with an ε₂ of 51 that is too damped to count as a plasmon. The lowest zero that is sharp, or has little loss, is the plasmon at 13.43 eV.", "Up to 8 eV, the mean ε₂ of the transitions between bands has local peaks of 30 at 0.6 eV and 35 at 1.4 eV. For light polarised along c, the ε₂ of the transitions between bands is already over 1 at 0.3 eV, the lowest energy that is looked at, so no onset is given. A clear window, in which it stays under 1 just above the plasmon, is looked for only where the plasmon lies under 5 eV.", "At 633 nm, by axis, ε is 11 + 27i across c and 5.1 + 14i along c. Depending on the polarisation, it reflects 54% across c and 42% along c, a contrast of 12 points.", "The absorption of a small sphere of it in water has no strong, clear peak between 0.5 and 5 eV, but rises to 51 μm² per μm³ by 5 eV. The sphere's plasmon needs ε₁ near −3.5 and a small ε₂.", "From 3.62 eV to 4.03 eV, ε₁ is negative for one polarisation and positive for another, and that is the widest of several such stretches. But to count as hyperbolic it has to be larger in size than ε₂ in both, and no such range is 0.05 eV wide. Within that stretch it comes nearest at 3.88 eV, where ε is 0.70 + 15i across c and −2.6 + 19i along c."]}, "run_times": {"this_property": ["r²SCAN single point with independent-particle optics (4 atoms, 972 k-points, 486-point k-mesh for the optics, 60 bands, k·p interpolation between the k-points): 57 s on 4 vCPUs (Intel Xeon)."]}}